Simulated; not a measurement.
{"formula": "Li4Mn3Sb(PO4)4", "space_group": "P1", "property": "effective masses", "method": {"name": "r²SCAN+U without spin–orbit coupling or phonons, as the bare bands' conductivity masses, averaged over each edge's carriers at 300 K", "program": "The DFT code and BoltzTraP2 26.3.1"}, "notes": ["A carrier's mass is the harmonic mean over directions.", "The distance to the next band is the least at one k-point, among the states within 0.1 eV of the edge.", "A density-of-states mass is that of one band with both spins which would hold as many carriers.", "Spin–orbit coupling on its heavy atoms can change the masses markedly.", "The moments are held in their order, which a real crystal may have lost at 300 K. Another order, even of nearly the same energy, can halve or double a heavy mass.", "Values are capped at 50 mₑ. A heavier mass is only rough, and the interpolation's noise can make it far too light.", "These masses can depend strongly on the U, and with the same U two codes differed by a quarter in one of our tests. Real carriers in such a crystal may hop as small polarons, which are left out.", "Coordinates of k are in the reciprocal axes of the conventional cell.", "The remaining notes are on the crystal's structure and ground state.", "In our tests on oxides of divalent Mn or Ni, the gap in r²SCAN with a U was mostly too narrow, by up to 1.8 eV.", "r²SCAN+U can choose the wrong magnetic order, or give one to a crystal that really has none."], "caution": "Some of these results are doubtful; see the notes after them.", "structure": {"cell": {"a": 4.801, "b": 6.106, "c": 11.2, "alpha": 97.69, "beta": 97.7, "gamma": 90.26}, "sites": [["Li", "1a", 0, 0, 0], ["Li", "1a", 0.0168, 0.5265, 0.0198], ["Li", "1a", 0.6262, 0.6225, 0.4966], ["Li", "1a", 0.6908, 0.1115, 0.4679], ["Mn", "1a", 0.1265, 0.3301, 0.276], ["Mn", "1a", 0.1875, 0.9349, 0.6798], ["Mn", "1a", 0.6058, 0.8139, 0.2139], ["Sb", "1a", 0.5836, 0.3199, 0.7787], ["P", "1a", 0.0657, 0.413, 0.5718], ["P", "1a", 0.2269, 0.8632, 0.3942], ["P", "1a", 0.4072, 0.7474, 0.9285], ["P", "1a", 0.634, 0.2878, 0.099], ["O", "1a", 0.2558, 0.9241, 0.8597], ["O", "1a", 0.2944, 0.5133, 0.8593], ["O", "1a", 0.2972, 0.7709, 0.0531], ["O", "1a", 0.3188, 0.2909, 0.1016], ["O", "1a", 0.3367, 0.6442, 0.3315], ["O", "1a", 0.3463, 0.0474, 0.3305], ["O", "1a", 0.3855, 0.8949, 0.5258], ["O", "1a", 0.3904, 0.4189, 0.5873], ["O", "1a", 0.7242, 0.7544, 0.9404], ["O", "1a", 0.726, 0.2557, 0.9697], ["O", "1a", 0.7833, 0.1034, 0.1645], ["O", "1a", 0.788, 0.5051, 0.1645], ["O", "1a", 0.9088, 0.8669, 0.3883], ["O", "1a", 0.9262, 0.3723, 0.4379], ["O", "1a", 0.9547, 0.6333, 0.6279], ["O", "1a", 0.9641, 0.211, 0.6282]], "relaxed_in": "r²SCAN+U (U = 1.7 eV on Mn)", "starting_structure": "a calculated one from the Alexandria database"}, "values": {"electron_mass_mₑ": 12, "electron_masses_by_direction_mₑ": {"at 17° from a": 7.1, "at 17° from b": 9.2, "normal to the ab plane": "over 50"}, "electron_density_of_states_mass_mₑ": 5.2, "effective_density_of_conduction_states_at_300_K_per_cm3": 3e+20, "conduction_bottom_at": "zone-boundary point k = (0, 0.5, 0)", "distance_to_the_next_conduction_band_of_its_spin_eV": 1.52, "distance_to_the_conduction_bottom_of_the_other_spin_eV": 1.2, "hole_mass_mₑ": 7.9, "hole_masses_by_direction_mₑ": {"along a": 3.8, "along b": 9.7, "normal to the ab plane": "over 50"}, "hole_density_of_states_mass_mₑ": 4.0, "effective_density_of_valence_states_at_300_K_per_cm3": 2e+20, "valence_top_at": "zone-boundary point k = (0.5, 0.5, −0.5)", "distance_to_the_next_valence_band_of_its_spin_eV": 0.84, "distance_to_the_valence_top_of_the_other_spin_eV": 0.88}, "ground_state": {"method": "r²SCAN+U", "program": "dft", "energy_above_hull_meV_per_atom": 74, "magnetic_order": "ferrimagnetic"}, "notes_on_the_results": {"notes": ["Electrons, whose edge lies at the zone-boundary point k = (0, 0.5, 0): 7.14 mₑ at 17° from a, 9.15 at 17° from b and 660 normal to the ab plane, with a harmonic mean of 12.0. Their density-of-states mass, that of one band with both spins which would hold as many carriers as all their valleys do, is 5.18 mₑ. At the edge's own wavevector, the next band of its spin lies 1.92 eV higher. Among the states within 0.1 eV of the edge, that vertical distance falls to about 1.52 eV. The other spin's edge lies about 1.20 eV higher.", "Holes, whose edge lies at the zone-boundary point k = (0.5, 0.5, −0.5): 3.80 mₑ along a, 9.73 along b and 79 normal to the ab plane, with a harmonic mean of 7.93. Their density-of-states mass, that of one band with both spins which would hold as many carriers as all their valleys do, is 4.03 mₑ. At the edge's own wavevector, the next band of its spin lies 0.96 eV lower. Among the states within 0.1 eV of the edge, that vertical distance falls to about 0.84 eV. The other spin's edge lies about 0.88 eV lower.", "The remaining notes are on the crystal's structure and ground state.", "The crystal's relaxation began in space group Pm with 28 atoms in the primitive cell, and didn't keep that symmetry."], "on_the_method": {"known_error": "We have no test on magnets or on bands as narrow as its electrons' and holes', whose masses depend strongly on the functional and the U, and whose real carriers often hop as small polarons."}}, "run_times": {"this_property": ["r²SCAN+U single point with band energies, 4 runs (28 atoms, 126 k-points, spin-polarised): from 1.7 min (bands at 85 k-points) to 4.1 min (bands at 320 k-points) on 16 vCPUs (Intel Xeon), summing to 11 min.", "BoltzTraP2, band interpolation and Boltzmann transport (28 atoms, 2 bands, 341 irreducible k-points): 3 s on 4 vCPUs (AMD EPYC).", "Together these used 2.8 vCPU-hours."]}}